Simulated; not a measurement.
{"formula": "KLi2AsSe4", "space_group": "I-42m", "property": "point defect", "of": {"defect": "K vacancy"}, "method": {"name": "r²SCAN+rVV10 supercell at one k-point, searched from several starting structures in PBEsol, corrected for its size, and set against HSE06's band edges", "program": "VASP 6.6.1, with our DFT code for the band edges and the permittivity, and pydefect 0.10.1 for the correction", "known_error": "This sort of defect wasn't checked systematically, but donors' levels deeper than 0.1 eV were 0.4 eV from measured ones on average, and anion vacancies' 0.6 eV, and localised holes were up to 0.8 eV too deep; formation energies were 0.5 eV off for Schottky and Frenkel pairs, nearly all in halides, and a like calculation of neutral oxygen vacancies was 0.8 eV off."}, "notes": ["Charges from +3 to −1 were calculated, in a supercell of 48 atoms whose images lie 10.9 Å apart. There, at one mean-value k-point, away from Γ, VASP relaxed 16 defect structures with PBEsol, and then, with r²SCAN+rVV10, the best at each charge that the defect held. A relaxation stops, often at its first step in the second functional, once it is predicted to gain under 4 meV more in the first or 8 meV in the second, and that gain is counted. One that runs out of steps may have up to 50 meV left. The size correction (after Kumagai and Oba) uses a static permittivity of 7.4 to 8.5 by axis.", "The remaining notes are on the crystal's structure and ground state.", "The gap in r²SCAN+rVV10 is typically 20 to 30% too narrow, by our tests."], "structure": {"cell": {"a": 6.912, "c": 8.443}, "sites": [["K", "2a", 0, 0, 0], ["Li", "4d", 0, 0.5, 0.25], ["As", "2b", 0, 0, 0.5], ["Se", "8i", 0.1954, 0.1954, 0.343]], "relaxed_in": "r²SCAN+rVV10", "starting_structure": "a calculated one from the Alexandria database"}, "values": {"host_band_gap_eV": 1.79, "stable_charges": [0, -1], "further_charges_may_be_stable": true, "transition_levels": [{"charges": "0/-1", "above_valence_band_eV": 0.66, "below_conduction_band_eV": 1.13, "kind": "hole localised at the defect"}], "formation_energy_with_fermi_level_at_valence_band_top_eV": {"+3": 2.19, "+1": 1.56, "0": 1.33, "-1": 1.99}, "formation_energy_with_fermi_level_in_mid_gap_eV": 1.09, "growth_for_these_energies": {"favours_the_defect": "most", "chemical_potentials_from_elements_at_0_K_eV": {"K": -2.54}, "in_equilibrium_with": ["elemental Se", "solid Li₂Se from the Materials Project", "solid LiAsSe₂ from the Materials Project"]}, "opposite_growth": {"chemical_potentials_from_elements_at_0_K_eV": {"K": -2.35}, "in_equilibrium_with": ["solid Li₂Se from the Materials Project", "solid K₃AsSe₄ from the Materials Project", "solid K₂LiAs₃Se₆ (structure by analogy)"], "adds_to_formation_energy_eV": 0.18}, "unpaired_electrons": {"0": 1, "-1": 0}, "capture_of_a_carrier": {"charge_before": 0, "captures": "electron", "zero_phonon_line_eV": 1.13, "relaxation_energy_eV": 0.57, "mean_phonon_energy_meV": 23, "huang_rhys_factor": 25.0, "classical_barrier_to_nonradiative_capture_eV": 0.14, "emission_peak_if_radiative_eV": 0.57, "emission_width_at_300_K_eV": 0.42}}, "ground_state": {"method": "r²SCAN+rVV10", "program": "our DFT code", "energy_above_hull_meV_per_atom": 0, "magnetic_order": "none"}, "notes_on_the_results": {"notes": ["Aligned by the mean electrostatic potential, HSE06's valence-band top lies 0.33 eV below r²SCAN+rVV10's, and its conduction-band bottom 0.31 eV above r²SCAN+rVV10's, whose gap is 1.16 eV with the supercell's settings. Unless it is said below, a deep level stays put while those edges move, so its depth changes by that edge's shift.", "At the level (0/−1) the hole is localised on a pair of Se that were 3.82 Å apart. Its energy is taken from the orbital that it empties, in the distorted cell with that orbital filled, since r²SCAN would spread it out, and moves with the valence-band top from r²SCAN to HSE06. It isn't known whether the defect can turn positive, since no starting structure put a second hole into the first one's distortion.", "At a charge of −1, its 8 nearest Se (at first 3.26 to 3.47 Å away) move by up to 0.1 Å outwards and 0.2 Å inwards. At a charge of 0 the defect has the localised hole. It is shared by two Se, which close from 3.82 to 3.38 Å and hold 42% and 40% of its orbital.", "At a charge of +1 it or the atoms near it can rearrange, but the best such structure that was found misses being stable by 0.22 eV where it comes nearest: its 8 nearest Se (at first 3.26 to 3.47 Å away) move by up to 0.1 Å outwards and 0.8 Å inwards, and two Se have formed a bond of 2.46 Å.", "At a charge of 0 the defect can capture an electron from the conduction-band bottom, which frees 1.13 eV. The atoms then move, by 4.5 amu^½ Å in mass-weighted distance, and give 0.57 eV to phonons, so the emission peaks at 0.57 eV. Of that relaxation, 0.13 eV is the correction for the cell's size, mostly for the ions' polarisation beyond it. The motion and its forces are only those within the cell. By the forces that set off that motion, the phonons' mean energy is 23 meV, and so the Huang–Rhys factor is 25. That makes the band 0.27 eV wide at half its height in the cold, and 0.42 eV at 300 K. The two states' parabolas cross 0.14 eV up, which is the classical barrier to capture without light. Any error in HSE06's gap passes into these energies. Stiff modes rule the phonons' mean energy, so the Huang–Rhys factor is a lower bound. In our tests in GaN, this method's emission peaks were 0.15 to 0.9 eV too low."]}, "run_times": {"this_property": ["Our DFT code, r²SCAN single point, 2 runs (8 atoms): 10 s (75 k-points) and 16 s (192 k-points) on 4 vCPUs (Intel Xeon).", "Our DFT code, r²SCAN single point with band energies, 3 runs (8 atoms): from 10 s (75 k-points, bands at 10 k-points) to 20 s (75 k-points, bands at 59 k-points) on 4 vCPUs (Intel Xeon), summing to 47 s.", "Our DFT code, HSE06 single point with band energies (8 atoms, 5×5×5 k-mesh, bands at 1 k-point): 72 s on 16 vCPUs (Intel Xeon).", "Our DFT code, r²SCAN DFPT Γ-point phonons, permittivity and Born charges with their ground state (8 atoms, 5×5×5 k-mesh, further k-points of its own for the field's response): 17 s on 16 vCPUs (AMD EPYC).", "pydefect, finite-size charge corrections, 24 runs: 2 to 3 s each on 4 vCPUs, summing to 49 s.", "Its runs, timed or not, include those on the perfect crystal, and any on an element, but not those behind its hull of competing phases."]}}